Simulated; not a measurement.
{"formula": "LaBiO4", "space_group": "C2/c", "property": "lattice thermal conductivity", "of": {"temperature_K": 600}, "method": {"name": "the phonons' Boltzmann equation with three-phonon, four-phonon and isotope scattering, and wave-like tunnelling between branches, on forces from r²SCAN", "program": "The DFT code, phono3py 4.13 and FourPhonon 1.3, with our own scripts for the force constants", "known_error": "In our test of r²SCAN near 300 K on 7 crystals with such strongly damped phonons, it was typically a factor of 1.4 from the measured value, and mostly too low."}, "notes": ["The crystal is taken as perfectly ordered, and any mixing of its elements on one kind of site, as in a solid solution, would usually lower the conductivity, and greatly if their masses differ widely.", "The conductivity is a mean over directions, for the perfect lattice as it is at 0 K, whether or not that survives to this temperature.", "The force constants were fitted to the forces in 118 randomly displaced supercells, with Born charges found by perturbation theory with r²SCAN.", "The strongest bonds set the cubic forces' share, which says little of a loosely held atom.", "The carriers' medians are weighted by the heat that each mode carries, and that of the free path needn't be the product of the other two. These medians follow whichever modes still carry the heat, so more scattering can raise them.", "Branches are counted from the lowest at each wavevector.", "The phonons' mesh has 770 wavevectors, and a listed mode's share of the heat is that of all its equivalent wavevectors together. The modes nearest Γ also stand for the longer waves that the mesh misses, so their shares, and those of the lowest frequencies, depend on the mesh.", "Tunnelling between branches is in the conductivity, and is left out of the shares of the heat and of the medians.", "The grains' walls are taken to scatter every phonon. The values by axis within one grain have the bulk crystal's tunnelling.", "Wavevectors q are in the reciprocal axes of the conventional cell.", "The vibrations are calculated without spin–orbit coupling, which can shift them with such heavy atoms.", "The remaining notes are on the crystal's structure and ground state.", "The gap in r²SCAN is typically 20 to 30% too narrow, by our tests."], "caution": "Some of these results are doubtful; see the notes after them.", "values": {"conductivity_W_per_m_K": 2.3, "conductivity_by_axis_W_per_m_K": {"a": 2.8, "b": 2.0, "c": 2.5}, "principal_conductivities_W_per_m_K": [2.0, 2.1, 2.9], "isotopically_pure_conductivity_W_per_m_K": 2.3, "conductivity_in_100_nm_grains_W_per_m_K": 1.9, "conductivity_by_axis_within_one_100_nm_grain_W_per_m_K": {"a": 2.3, "b": 1.6, "c": 2.1}, "frequency_below_which_heat_is_carried_in_100_nm_grains_cm-1": {"50%": 65, "90%": 322}, "percent_of_heat_by_the_lowest_three_branches_in_100_nm_grains": 62, "lattice_thermal_diffusivity_mm2_per_s": 0.88, "isochoric_heat_capacity_MJ_per_m3_K": 2.64, "heat_carriers": {"median_free_path_nm": 12, "median_speed_km_per_s": 2.4, "median_lifetime_ps": 4.5, "percent_of_heat_capacity_that_carries_half_the_heat": 0.88}, "frequency_below_which_heat_is_carried_cm-1": {"50%": 56, "90%": 262}, "percent_of_heat_by_frequency_cm-1": {"0 to 50": 46, "50 to 100": 27, "100 to 150": 10, "150 to 200": 4, "200 to 250": 2, "250 to 300": 2, "300 to 350": 2, "350 to 400": 2, "400 to 450": 1, "over 450": 4}, "percent_of_heat_by_branch": {"1": 18, "2": 27, "3": 25, "4": 3, "5": 2, "6": 3, "7 to 36": 22}, "modes_that_carry_the_most_heat": [{"branch": 3, "at": "q = (0, 1/5, 0)", "equivalent_wavevectors": 2, "frequency_cm-1": 26, "speed_km_per_s": 4.5, "lifetime_ps": 32, "percent_of_heat": 3.2}, {"branch": 2, "at": "q = (1/7, 0, −1/11)", "equivalent_wavevectors": 2, "frequency_cm-1": 21, "speed_km_per_s": 3.0, "lifetime_ps": 53, "percent_of_heat": 2.8}, {"branch": 3, "at": "q = (1/7, 0, 0)", "equivalent_wavevectors": 2, "frequency_cm-1": 43, "speed_km_per_s": 5.1, "lifetime_ps": 14, "percent_of_heat": 2.4}, {"branch": 1, "at": "q = (1/7, 1/5, −1/11)", "equivalent_wavevectors": 4, "frequency_cm-1": 24, "speed_km_per_s": 2.6, "lifetime_ps": 34, "percent_of_heat": 2.2}, {"branch": 3, "at": "q = (0, 0, 1/11)", "equivalent_wavevectors": 2, "frequency_cm-1": 36, "speed_km_per_s": 4.8, "lifetime_ps": 14, "percent_of_heat": 2.1}, {"branch": 3, "at": "q = (1/7, 0, −1/11)", "equivalent_wavevectors": 2, "frequency_cm-1": 36, "speed_km_per_s": 5.3, "lifetime_ps": 12, "percent_of_heat": 2.0}, {"branch": 3, "at": "q = (1/7, 1/5, 0)", "equivalent_wavevectors": 4, "frequency_cm-1": 49, "speed_km_per_s": 4.6, "lifetime_ps": 8.3, "percent_of_heat": 1.8}, {"branch": 2, "at": "q = (1/7, 1/5, −1/11)", "equivalent_wavevectors": 4, "frequency_cm-1": 26, "speed_km_per_s": 2.9, "lifetime_ps": 22, "percent_of_heat": 1.7}], "heat_capacity_weighted_anharmonic_linewidth_percent_of_frequency": 5.2, "cubic_forces_at_classical_thermal_displacements_percent_of_harmonic": 23, "four_phonon_percent_of_heat_carrying_phonons_scattering": 9, "tunnelling_percent_of_conductivity": 19}, "structure": {"cell": {"a": 7.433, "b": 11.575, "c": 5.333, "beta": 128.98}, "sites": [["La", "4e", 0, 0.139, 0.25], ["Bi", "4e", 0, 0.5952, 0.25], ["O", "8f", 0.159, 0.2882, 0.6624], ["O", "8f", 0.2306, 0.4706, 0.2215]], "relaxed_in": "r²SCAN", "starting_structure": "a calculated one from the Open Quantum Materials Database"}, "ground_state": {"method": "r²SCAN", "program": "dft", "energy_above_hull_meV_per_atom": 18, "magnetic_order": "none"}, "notes_on_the_results": {"notes": ["The direction of the lowest principal value lies along b.", "The conductivity would be 9% higher without four-phonon scattering, and unchanged in the relaxation-time approximation.", "Our own correction for the longest sound waves, which phono3py's mesh samples poorly, gives 11% of the conductivity.", "Tunnelling isn't calculated again for the mean values without four-phonon scattering, with one isotope of each element and in grains, but is held at 0.44 W/(m K).", "By the fitted force constants, the lowest optical mode at Γ is 92 cm⁻¹, moving the atoms mostly along a, with 63% of its kinetic energy on Bi and 33% on La; and the lowest mode of the waves that double the cell, at q = (1/2, 1/2, 1/2), is 58 cm⁻¹, with 71% of its kinetic energy on Bi, 16% on La and 13% on O.", "At 600 K its phonons are strongly damped. Heat then also shifts their frequencies, which is left out, and can change the value by a third or more.", "A separate calculation of its harmonic spectrum, by frozen waves, found no imaginary mode at its own wavevectors.", "The remaining notes are on the crystal's structure and ground state.", "The crystal lies 18 meV per atom above another structure of this formula, one from our own calculations in space group P2_1/c."]}, "run_times": {"this_property": ["Drawing of randomly displaced supercells: 2 s on 4 vCPUs (Intel Xeon).", "r²SCAN single point, 106 runs: from 7 s (48 atoms, 2×2×2 k-mesh) to 24 s (60 atoms, 16 k-points) on 16 vCPUs (AMD EPYC), summing to 24 min.", "r²SCAN single point, 16 runs (36 atoms): from 18 s (9 k-points) to 26 s (12 k-points) on 4 vCPUs (AMD EPYC), summing to 6.1 min.", "r²SCAN DFPT permittivity and Born charges with their ground state (12 atoms, 90 k-points, further k-points of its own for the field's response): 47 s on 16 vCPUs (AMD EPYC).", "phono3py and FourPhonon, phonon Boltzmann transport with three-phonon scattering and randomly sampled four-phonon processes, after a fit of force constants to given forces (12 atoms, 770 three-phonon q-points): 6.0 min on 16 vCPUs (Intel Xeon).", "Together these used 8.7 vCPU-hours."]}}